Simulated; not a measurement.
{"formula": "CoP3", "space_group": "Im-3", "property": "the band gap as a Kohn–Sham gap plus an explicit derivative discontinuity", "method": {"name": "the GLLB-SC potential, starting from the crystal as relaxed in r²SCAN", "program": "GPAW 26.7.0", "run_in": "GLLB-SC", "in_general": "Kuisma and colleagues' potential (2010) models exact exchange, and jumps when an electron is added. It runs self-consistently on the ground state's structure, in any antiferromagnetic order, without spin–orbit coupling. Against measured gaps (Tran and Blaha's list, 2017), at measured cells, ours err by 0.35 eV without bias for 29 common s–p semiconductors. They average 0.8 eV too high for 19 wide-gap insulators, and 0.9 too low for four copper(I) compounds. GPAW gives the levels and the discontinuity, and our own scripts find the band edges. Any check in JDFTx uses pseudopotentials from an atomic solver of our own, since it can't read GPAW's files."}, "structure": {"cell": {"a": 7.69}, "sites": [["Co", "8c", 0.25, 0.25, 0.25], ["P", "24g", 0, 0.1455, 0.3479]], "relaxed_in": "r²SCAN", "starting_structure": "a measured one from the Crystallography Open Database"}, "values": {"band_gap_in_GLLB-SC_in_eV": 0, "excess_of_the_least_direct_gap_over_the_band_gap_in_GLLB-SC_in_eV": null}, "notes_on_the_results": {"notes": ["Band gap in GLLB-SC, by GPAW, on the structure that r²SCAN gave: none, as the valence and conduction bands overlap, by at least 0.15 eV. The valence bands' top is at Γ, and the conduction bands' bottom at H. The bands cross or nearly do, for instance at Γ. It was run without spin, as the ground state has no moments, so a gap that needs moments, as a Mott insulator's does, would be missed.", "With no gap between the Kohn–Sham levels, there is no derivative discontinuity to add.", "Band gap in r²SCAN itself, by our DFT code in the ground state: none, as the valence and conduction bands overlap, by at least 0.07 eV. The valence bands' top is at Γ, and the conduction bands' bottom at a point near k = (0.27, 0, 0). Here k is in the reciprocal axes of the conventional cell."]}, "run_times": {"this_calculation": ["GPAW, GLLB-SC ground state and band-edge search (16 atoms, 5×5×5 k-mesh): 6.8 min on 16 vCPUs (AMD EPYC)."]}}